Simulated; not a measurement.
{"formula": "AgPbInCl6", "space_group": "P-31c", "property": "electric field gradients and quadrupole couplings", "method": {"name": "r²SCAN+rVV10", "program": "dft", "known_error": "In our tests on 74 crystals, 83 quadrupole couplings of various elements lay typically 10% from the measured ones, and within 25% four times in five, though small ones can be far off."}, "notes": ["The gradients are for atoms at rest. Vzz is the tensor's principal value of largest size. A coupling is the size of eQVzz/h, for the isotope's tabulated quadrupole moment Q (Stone, IAEA, INDC(NDS)-0833, 2021).", "Spin–orbit coupling is left out, which can move the gradients at and beside Pb and In. In our tests it moved some heavy elements' by next to nothing, and Bi's in Bi₂Se₃ by over half.", "We haven't compared a gradient at Pb with measurement, so the known error doesn't cover it.", "The remaining notes are on the crystal's structure and ground state.", "r²SCAN+rVV10 puts Cu's and Ag's filled d levels too high, so such a compound's gap is typically 1 to 2 eV too narrow, and can close.", "With spin–orbit coupling a gap in r²SCAN+rVV10 is usually too narrow, so it needn't be nearer the real one than the gap without."], "caution": "Some of these results are doubtful; see the notes after them.", "values": {"sites": {"Ag": {"Vzz_1e21_V_per_m2": 1.29, "asymmetry": 0.0}, "Pb": {"Vzz_1e21_V_per_m2": 1.7, "asymmetry": 0.0}, "In": {"Vzz_1e21_V_per_m2": 0.043, "asymmetry": 0.0, "isotope": "115In", "quadrupole_coupling_size_MHz": 0.807, "highest_NQR_line_MHz": 0.134}, "Cl": {"Vzz_1e21_V_per_m2": 11.2, "asymmetry": 0.84, "Vzz_axis": "towards a neighbouring In", "isotope": "35Cl", "quadrupole_coupling_size_MHz": 22.1, "highest_NQR_line_MHz": 12.3}}}, "structure": {"cell": {"a": 6.76, "c": 12.175}, "sites": [["Ag", "2c", "1/3", "2/3", 0.25], ["Pb", "2b", 0, 0, 0], ["In", "2d", "2/3", "1/3", 0.25], ["Cl", "12i", 0.0209, 0.3678, 0.6302]], "relaxed_in": "r²SCAN+rVV10", "starting_structure": "a calculated one from the Alexandria database"}, "ground_state": {"method": "r²SCAN+rVV10", "program": "dft", "energy_above_hull_meV_per_atom": 31, "magnetic_order": "none"}, "notes_on_the_results": {"notes": ["By Löwdin's projections, Cl's p orbital along the axis of Vzz holds 1.68 electrons, and the two across it 1.89 each on average. These counts move charge from anions to cations, so they compare only between sites with like neighbours, and to about 0.03 electron. In our tests such counts followed large changes of a gradient, but not always those of about 10%.", "Where the asymmetry is near 1, Vzz's sign and axis say little."]}, "run_times": {"this_property": ["r²SCAN+rVV10 single point with electric field gradients (18 atoms, 108 k-points): 10 s on 16 vCPUs (Intel Xeon).", "r²SCAN+rVV10 single point (18 atoms, 108 k-points): 18 s on 16 vCPUs (Intel Xeon).", "Together these used 7.5 vCPU-minutes."]}}